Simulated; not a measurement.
{"formula": "Zr3Au2Al", "space_group": "Fd-3m", "property": "Bader charges", "method": {"name": "r²SCAN, with Bader's analysis of the density", "program": "our DFT code", "known_error": "In our tests on over 100 crystals, our DFT code's and VASP's mean charges of an element differed by 0.01 e in the median, and by about 0.3 e at most, in perchlorates, where our DFT code's match a calculation with all the electrons."}, "notes": ["A Bader charge is not an oxidation state: in a salt it's usually smaller, and in an alloy it also counts how the atoms share the space.", "Our own script averages the atoms' charges, and gives any maximum of the density on a bond between two like atoms of a non-metal or metalloid to those atoms.", "Electrons between the atoms, as in an electride, count as an atom's unless the density has a maximum there.", "The values leave out spin–orbit coupling."], "structure": {"origin_choice": 2, "cell": {"a": 12.363}, "sites": [["Zr", "48f", 0.4271, 0.125, 0.125], ["Au", "32e", 0.2126, 0.2126, 0.2126], ["Al", "16c", 0, 0, 0]], "relaxed_in": "r²SCAN", "starting_structure": "a calculated one from the Materials Project"}, "values": {"mean_charges_e": {"Zr": 1.04, "Au": -2.21, "Al": 1.35}, "mean_basin_volumes_Å3": {"Zr": 18.6, "Au": 26.4, "Al": 9.0}, "electrons_outside_the_atoms_per_formula_unit": 0.05}, "ground_state": {"method": "r²SCAN", "program": "our DFT code", "energy_above_hull_meV_per_atom": 70, "magnetic_order": "none"}, "notes_on_the_results": {"notes": ["The density has maxima away from the nuclei, whose 0.05 electrons per formula unit belong to no atom."]}, "run_times": {"this_property": ["Our DFT code, r²SCAN single point with Bader charges (24 atoms, 6×6×6 k-mesh): 79 s on 4 vCPUs (AMD EPYC)."]}}